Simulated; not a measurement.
{"material": "amorphous SiO₂/largely crystalline HfO₂ with an oxide layer of 50% Ba and 50% Y, at 3.6×10¹⁴ cations/cm²", "family": "thinner and thicker dipole layers between amorphous silica and largely crystalline hafnia", "design": {"dopant": "Y", "codopant": "Ba", "share": 50, "cations": 4}, "added_cations_1e14_per_cm2": {"Ba": 1.81, "Y": 1.81}, "method": "Learned potentials made this structure. NEP89 quenched the two films, and PET-MAD relaxed them, and then, with every mass set to 25 u, melted the middle of the stack at 5000 K, held it at 3200 K for 4.5 ps, cooled it to 1400 K in 9 ps and then to 100 K, and relaxed it. r²SCAN at 500 eV (PAW, Γ point, dipole correction) then relaxed it for up to 12 steps, towards 0.12 eV/Å. Atoms tagged 0 stayed where the potentials put them, and those tagged 2 moved as one body. The undoped stacks' and crystalline oxides' values were calculated beforehand in the DFT code, with the same PAW files. A threshold shift is the vacuum step of a blank, which is the same stack with a layer of HfO₂, less this stack's. The blank's layer has as many cations as this one. What HSE06 adds to the blank is taken from a blank with eight. No cell was tested for whether bonds still join the silica to the hafnia.", "check_against_measurements": "At this dose the method failed its check. With La, Al and Y, mean shifts from the blank were 0.165 V off, where predicting no shift gives 0.166, though the three came out in the measured order. From the stack with no layer, which wasn't the check's zero, they were 0.05 V off. The measured values were interpolated or scaled from other doses, and the other elements and quantities are unchecked at this one. No measured shift was compared for Ba. Measured with Y alone, in other stacks: −0.14 V for 0.1 nm of its oxide, and −0.22 V for 0.7 nm (Zheng et al., IEEE Transactions on Electron Devices, 2022).", "limits": "There is no silicon channel, gate metal or fixed charge, and the layer was put at the interface by hand. The potentials have no explicit long-range electrostatics. PET-MAD's energies favour large dipoles more than r²SCAN's do, so it probably exaggerates differences between layers. The slab's free faces can set its gap. The melt's height is fixed by an assumed volume for each oxide, which the added thickness mostly repeats.", "note": "This is one small glass. Its step scatters from glass to glass by 0.6 to 1.2 V, depending on the layer, so only the mean of many is a prediction. A state's shares are as the DFT code divides it among the atoms, and another division would give other shares.", "zero_of_the_shifts": "The blank only adds HfO₂ to HfO₂, which should shift nothing, yet its vacuum step lies 0.21 ± 0.05 V from that of the stack with no layer, for an unknown cause. So the zero of these shifts is unsure by about that much, and those from the blank were mostly more negative than the measured ones.", "threshold_shift_of_all_cells_V": {"mean": -0.535, "standard_error": 0.074, "cells": 128, "mean_from_the_stack_with_no_layer": -0.322}, "r2SCAN": {"vacuum_step_hafnia_less_silica_eV": -1.115, "slab_gap_eV": 4.212, "highest_filled_state_shares": {"O": 0.95, "Si": 0.0, "Hf": 0.03, "Y": 0.01, "Ba": 0.0}, "lowest_empty_state_shares": {"O": 0.39, "Si": 0.0, "Hf": 0.6, "Y": 0.0, "Ba": 0.0}, "threshold_shift_V": 0.79, "largest_force_left_eV_per_angstrom": 0.107, "dopants": {"Ba": {"effective_coordination_number": 4.42, "oxygen_bond_angstrom": 2.751, "share_of_its_oxygens_on_Si": 0.3, "share_of_its_oxygens_on_Hf": 0.9}, "Y": {"effective_coordination_number": 4.28, "oxygen_bond_angstrom": 2.183, "share_of_its_oxygens_on_Si": 0.62, "share_of_its_oxygens_on_Hf": 0.38}}, "Si_O_Si_bridges": 42, "oxygens_on_one_Si": 13, "O_O_bonds": 0}, "structure_from_the_learned_potentials": {"cell_angstrom": [10.5, 10.5, 28.0], "elements": "O Si O O O O Si O O O Si O O O Si O O Si O Si O Si O O O Si O Si Si O Si Si O O O O Si O O O O O Si O O O O O Si Si Si Si O O O O O O O O Si O O Si Si Si O O Si O Si O Hf O O O Hf Hf Hf O O O Hf Hf O O O Hf Hf O O Hf O O O O Hf O O Hf Hf Hf O O O O O O Hf O Hf O O O O O Hf O Hf Hf O Hf O Hf O O O O O O Hf O Hf O O O O O Hf Hf O O O O O O Y O Ba O Y Ba O", "tags": "101011110110010110111010100010111101110000100001001010100100000101101100222222211122122112121111122112221122211121212121212121212211221212111211111111111", "positions_angstrom": [[9.357, 5.566, 13.122], [9.276, 6.598, 8.718], [1.383, 10.183, 10.415], [2.996, 5.014, 5.001], [8.923, 3.042, 12.49], [8.411, 8.6, 12.292], [0.213, 2.351, 17.911], [10.263, 0.751, 12.979], [1.563, 6.036, 6.732], [8.776, 6.935, 10.306], [2.353, 3.111, 16.025], [9.256, 2.443, 7.286], [2.486, 1.594, 8.726], [7.364, 9.515, 10.057], [8.118, 1.306, 7.175], [8.796, 1.107, 10.744], [2.23, 4.407, 10.808], [5.619, 5.34, 8.272], [3.543, 0.744, 11.014], [2.652, 0.279, 9.695], [1.085, 2.21, 16.441], [3.418, 9.474, 7.255], [4.373, 3.091, 11.698], [8.483, 7.932, 8.2], [4.908, 0.896, 13.114], [4.455, 5.193, 5.704], [5.246, 6.572, 5.342], [1.819, 4.564, 6.069], [4.808, 1.537, 11.66], [4.248, 5.209, 7.362], [3.478, 4.421, 11.934], [0.81, 3.752, 10.23], [1.401, 7.419, 16.941], [0.665, 3.994, 18.003], [0.328, 7.123, 8.665], [6.351, 7.34, 11.12], [9.755, 1.758, 11.861], [9.977, 4.648, 10.676], [0.644, 3.569, 8.573], [4.739, 2.2, 7.418], [10.146, 8.079, 6.29], [4.772, 8.794, 6.679], [7.732, 8.173, 10.91], [6.522, 4.073, 7.753], [7.016, 1.912, 6.141], [3.622, 9.763, 8.858], [6.17, 6.789, 7.8], [6.167, 1.305, 10.854], [5.922, 2.996, 6.662], [5.887, 7.631, 6.427], [7.413, 0.642, 10.072], [8.675, 8.676, 6.774], [4.069, 5.683, 19.13], [8.685, 10.321, 6.823], [0.597, 2.375, 11.087], [0.257, 4.085, 5.966], [2.465, 3.141, 6.59], [9.609, 1.173, 17.38], [2.119, 8.528, 7.108], [7.323, 1.287, 8.589], [10.026, 3.853, 7.419], [3.101, 0.407, 6.522], [5.366, 3.873, 5.402], [5.996, 5.778, 11.217], [0.922, 7.451, 7.171], [8.9, 4.597, 11.954], [7.277, 4.878, 11.696], [9.201, 5.213, 7.819], [3.227, 5.426, 14.809], [5.477, 5.191, 9.815], [3.167, 1.871, 7.27], [7.318, 8.254, 5.936], [9.665, 2.414, 21.469], [8.31, 9.418, 22.93], [3.059, 5.914, 22.94], [8.31, 5.914, 22.931], [9.678, 5.913, 21.462], [7.008, 4.162, 22.569], [9.677, 9.415, 21.461], [9.221, 7.436, 17.229], [4.675, 5.386, 15.584], [3.427, 3.378, 17.286], [1.763, 7.664, 22.57], [7.015, 7.665, 22.561], [5.542, 9.646, 15.482], [8.251, 0.678, 20.979], [5.86, 2.416, 22.998], [8.311, 0.809, 18.871], [8.148, 7.586, 18.824], [3.001, 4.157, 20.988], [5.855, 2.015, 15.774], [1.755, 0.666, 22.577], [6.828, 5.947, 19.093], [1.657, 9.468, 18.78], [6.554, 7.796, 17.512], [1.554, 8.553, 12.902], [4.383, 0.758, 15.006], [0.607, 2.414, 22.999], [5.53, 4.162, 21.185], [5.416, 2.292, 17.717], [2.501, 4.078, 18.981], [4.425, 5.915, 21.467], [0.282, 4.162, 21.186], [5.87, 5.92, 22.989], [2.017, 4.709, 15.713], [8.872, 4.615, 17.048], [3.014, 7.666, 20.985], [5.529, 0.668, 21.185], [4.413, 2.416, 21.476], [9.516, 2.585, 19.289], [2.838, 0.51, 18.942], [2.627, 10.129, 14.79], [5.871, 9.413, 22.991], [1.558, 5.965, 19.032], [5.54, 7.666, 21.173], [6.692, 0.198, 17.868], [7.008, 0.667, 22.568], [6.986, 2.435, 19.003], [4.425, 9.416, 21.469], [1.716, 8.372, 15.066], [3.051, 2.417, 22.958], [2.553, 7.702, 18.716], [8.252, 4.155, 20.98], [7.925, 4.265, 18.781], [0.618, 5.918, 22.993], [4.254, 9.42, 19.327], [3.059, 9.417, 22.941], [4.124, 2.366, 19.403], [0.281, 0.669, 21.186], [3.0, 0.678, 20.99], [5.316, 6.049, 17.606], [8.971, 9.424, 19.318], [1.757, 4.162, 22.576], [8.302, 2.416, 22.948], [10.261, 8.214, 14.697], [0.292, 7.665, 21.176], [9.403, 5.922, 19.321], [8.265, 7.667, 20.976], [5.258, 9.339, 17.393], [0.024, 5.938, 17.54], [3.995, 7.679, 17.31], [0.617, 9.412, 22.992], [2.867, 6.936, 14.502], [3.141, 2.367, 14.864], [2.906, 4.586, 13.414], [1.494, 2.011, 18.969], [10.218, 7.52, 12.646], [4.012, 0.625, 17.248], [7.207, 4.107, 14.985], [4.62, 5.612, 12.036], [1.813, 0.077, 12.576], [8.42, 9.741, 15.285], [6.191, 4.191, 17.426]]}, "structure_after_r2SCAN": {"cell_angstrom": [10.5, 10.5, 28.0], "elements": "O Si O O O O Si O O O Si O O O Si O O Si O Si O Si O O O Si O Si Si O Si Si O O O O Si O O O O O Si O O O O O Si Si Si Si O O O O O O O O Si O O Si Si Si O O Si O Si O Hf O O O Hf Hf Hf O O O Hf Hf O O O Hf Hf O O Hf O O O O Hf O O Hf Hf Hf O O O O O O Hf O Hf O O O O O Hf O Hf Hf O Hf O Hf O O O O O O Hf O Hf O O O O O Hf Hf O O O O O O Y O Ba O Y Ba O", "tags": "101011110110010110111010100010111101110000100001001010100100000101101100222222211122122112121111122112221122211121212121212121212211221212111211111111111", "positions_angstrom": [[9.161, 5.319, 13.18], [9.276, 6.598, 8.718], [1.322, 10.091, 10.31], [2.996, 5.014, 5.001], [8.82, 2.813, 12.397], [8.316, 8.491, 12.267], [-0.079, 1.869, 17.808], [10.261, 0.584, 12.88], [1.563, 6.036, 6.732], [8.693, 6.855, 10.277], [2.08, 2.626, 15.919], [9.256, 2.443, 7.286], [2.486, 1.594, 8.726], [7.233, 9.377, 9.994], [8.118, 1.306, 7.175], [8.764, 0.869, 10.686], [2.208, 4.26, 10.782], [5.619, 5.34, 8.272], [3.446, 0.617, 11.05], [2.604, 0.248, 9.674], [0.794, 1.746, 16.334], [3.418, 9.474, 7.255], [4.405, 2.924, 11.606], [8.483, 7.932, 8.2], [4.903, 0.706, 13.096], [4.455, 5.193, 5.704], [5.246, 6.572, 5.342], [1.819, 4.564, 6.069], [4.766, 1.352, 11.647], [4.248, 5.209, 7.362], [3.45, 4.197, 11.894], [0.763, 3.666, 10.229], [1.137, 6.946, 16.834], [0.364, 3.512, 17.915], [0.328, 7.123, 8.665], [6.277, 7.202, 11.184], [9.72, 1.572, 11.77], [9.952, 4.572, 10.746], [0.644, 3.569, 8.573], [4.739, 2.2, 7.418], [10.146, 8.079, 6.29], [4.772, 8.794, 6.679], [7.621, 8.073, 10.893], [6.522, 4.073, 7.753], [7.016, 1.912, 6.141], [3.622, 9.763, 8.858], [6.17, 6.789, 7.8], [6.104, 1.12, 10.81], [5.922, 2.996, 6.662], [5.887, 7.631, 6.427], [7.357, 0.506, 10.018], [8.675, 8.676, 6.774], [3.766, 5.201, 19.063], [8.685, 10.321, 6.823], [0.505, 2.254, 10.98], [0.257, 4.085, 5.966], [2.465, 3.141, 6.59], [9.314, 0.691, 17.281], [2.119, 8.528, 7.108], [7.323, 1.287, 8.589], [10.026, 3.853, 7.419], [3.101, 0.407, 6.522], [5.366, 3.873, 5.402], [5.916, 5.637, 11.23], [0.922, 7.451, 7.171], [8.796, 4.384, 11.955], [7.2, 4.694, 11.602], [9.201, 5.213, 7.819], [2.998, 4.982, 14.772], [5.376, 5.17, 9.796], [3.167, 1.871, 7.27], [7.318, 8.254, 5.936], [9.343, 1.915, 21.389], [7.988, 8.919, 22.85], [2.737, 5.415, 22.859], [7.988, 5.415, 22.851], [9.356, 5.414, 21.382], [6.686, 3.662, 22.488], [9.356, 8.916, 21.38], [8.927, 6.942, 17.124], [4.425, 4.946, 15.574], [3.124, 2.904, 17.203], [1.441, 7.165, 22.489], [6.693, 7.166, 22.48], [5.328, 9.198, 15.407], [7.929, 0.179, 20.899], [5.538, 1.917, 22.917], [8.029, 0.312, 18.794], [7.875, 7.092, 18.741], [2.68, 3.658, 20.908], [5.651, 1.569, 15.757], [1.433, 0.167, 22.496], [6.554, 5.465, 19.026], [1.372, 9.0, 18.659], [6.273, 7.341, 17.472], [1.388, 8.202, 12.811], [4.224, 0.34, 14.927], [0.285, 1.915, 22.919], [5.208, 3.663, 21.104], [5.147, 1.818, 17.685], [2.19, 3.594, 18.901], [4.103, 5.416, 21.387], [-0.04, 3.663, 21.106], [5.548, 5.42, 22.909], [1.754, 4.223, 15.587], [8.581, 4.13, 16.957], [2.692, 7.167, 20.905], [5.207, 0.169, 21.104], [4.091, 1.917, 21.396], [9.228, 2.091, 19.199], [2.556, 0.032, 18.855], [2.508, 9.684, 14.686], [5.549, 8.914, 22.91], [1.264, 5.492, 18.924], [5.218, 7.167, 21.093], [6.405, -0.288, 17.82], [6.686, 0.168, 22.488], [6.711, 1.942, 18.954], [4.103, 8.917, 21.388], [1.52, 7.966, 14.976], [2.729, 1.918, 22.877], [2.261, 7.229, 18.613], [7.93, 3.656, 20.9], [7.65, 3.772, 18.707], [0.296, 5.419, 22.913], [3.952, 8.943, 19.239], [2.737, 8.918, 22.861], [3.819, 1.879, 19.324], [-0.041, 0.17, 21.105], [2.678, 0.179, 20.91], [5.043, 5.578, 17.576], [8.687, 8.93, 19.232], [1.435, 3.662, 22.495], [7.98, 1.917, 22.868], [10.081, 7.874, 14.615], [-0.03, 7.166, 21.096], [9.12, 5.429, 19.227], [7.943, 7.168, 20.895], [4.973, 8.869, 17.309], [-0.25, 5.459, 17.434], [3.726, 7.21, 17.226], [0.295, 8.913, 22.912], [2.607, 6.476, 14.431], [2.89, 1.878, 14.772], [2.851, 4.151, 13.363], [1.196, 1.518, 18.866], [10.036, 7.233, 12.559], [3.752, 0.163, 17.157], [6.959, 3.646, 14.948], [4.555, 5.415, 12.07], [1.707, -0.26, 12.515], [8.154, 9.245, 15.292], [5.906, 3.71, 17.395]]}, "run_times": ["melt and quench of 2 cells with the learned potential PET-MAD, 64 runs (153 atoms): 1,870 to 5,090 s each on 4 vCPUs (AMD EPYC, Intel Xeon).", "r²SCAN relaxation, 128 runs (153 atoms): 103 to 1,250 s each on 16 vCPUs (AMD EPYC, Intel Xeon).", "HSE06 single point, 4 runs (153 atoms): 381 to 768 s each on 16 vCPUs (AMD EPYC, Intel Xeon)."]}